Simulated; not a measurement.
{"formula": "Hf3Co4P4", "space_group": "Immm", "property": "magnetic ground state among collinear orders", "method": {"name": "r²SCAN", "program": "dft", "known_error": "On metals of V to Ni other than oxides and halides in our tests, it told rightly whether a magnet has a net moment or is an antiferromagnet in 82 of 96, made strong magnets' net moments 14% too large on average, and gave moments to 13 of 22 that have no magnetic order. Its competing phases and elements may have used any of our builds. Put on one zero, their energies agreed within 0.13 meV per atom in nine of ten, but about one magnetic run in fifty ended in another state."}, "notes": ["The moments are spins alone, and a site's is that within a sphere whose radius is about 0.4 of its atom's shortest bond.", "The values with spin–orbit coupling rest on a further run, with no atom moved and the spins started along c. All the others leave it out.", "r²SCAN puts the magnetic metals Cr, Fe and Co too low in energy beside many of their compounds, so one that has been made can seem unstable, most of all where that element is among its competing phases.", "Plain r²SCAN's moments in the antiferromagnetic metals that we tested were about right where the measured ones are large, but 1 to 2 μB too high where those are about 2 μB or less. Plain r²SCAN also gives moments, small or large, to many metals that have no magnetic order."], "caution": "Some of these results are doubtful; see the notes after them.", "values": {"magnetic_order": "antiferromagnetic", "kind_of_order_is_decided_in_this_method": true, "net_moment_μB_per_formula_unit": 0.0, "site_moments_μB": {"Co": [0.42, -0.42]}, "with_spin_orbit": {"sizes_of_spin_moments_μB": {"Co": 0.42}}, "without_it_on_the_same_k_points": {"sizes_of_spin_moments_μB": {"Co": 0.43}}, "list_of_orders": [{"order": "the ground state's order (spins opposed in none of the Co–Co pairs at 2.57 Å, none at 2.63 Å and all at 4.29 Å)", "energy_meV_per_magnetic_atom": -6.0}, {"order": "spins opposed in all of the Co–Co pairs at 2.57 Å, half at 2.63 Å and none at 4.29 Å", "energy_meV_per_magnetic_atom": -1.2}, {"order": "spins opposed in none of the Co–Co pairs at 2.57 Å, half at 2.63 Å and none at 4.29 Å (0.2 μB on Co)", "energy_meV_per_magnetic_atom": -0.1}, {"order": "no moments", "energy_meV_per_magnetic_atom": 0.0}, {"order": "parallel spins (0.2 μB on Co)", "energy_meV_per_magnetic_atom": 0}]}, "structure": {"cell": {"a": 3.691, "b": 6.385, "c": 12.139}, "sites": [["Hf", "2a", 0, 0, 0], ["Hf", "4j", 0.5, 0, 0.376], ["Co", "8l", 0, 0.2999, 0.3242], ["P", "4h", 0, 0.207, 0.5], ["P", "4i", 0, 0, 0.2163]], "relaxed_in": "r²SCAN", "starting_structure": "a calculated one from the Alexandria database"}, "ground_state": {"method": "r²SCAN", "program": "dft", "energy_above_hull_meV_per_atom": 71}, "notes_on_the_results": {"notes": ["By their coarse meshes of k-points, the list's energies can be several meV off.", "Spins are parallel out to 4.10 Å, and opposed in all of the Co–Co pairs at 4.27 Å and in none at 4.49 Å. The spins form (001) layers 1.8 to 4.3 Å apart, two up and two down. DFT often gives a metal weak moments that the real one lacks, so this one's may not be real.", "This is the lowest state found from 18 collinear starts. The list's distances and energies, per Co, are from rougher runs with fewer k-points, on the structure relaxed from parallel spins. With the two compared states relaxed and with the full k-points, this state lies 7.4 meV per Co below parallel spins."]}}